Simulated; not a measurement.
{"formula": "Ag3PO4", "space_group": "P-43n", "property": "relaxed structure and ground state", "method": {"name": "RPBE", "program": "dft", "in_general": "The crystal is relaxed with density functional theory in a plane-wave PAW code, using RPBE, a GGA functional, with spin. DFT starts from a learned potential's guess (PET-MAD or PET-OMat) where that lies near the starting structure, and from the starting structure too where the guess goes far. A few collinear magnetic orders are tried wherever a moment survives, and the relaxation keeps the starting symmetry unless such an order lowers it. All this is at 0 K, for perfectly ordered crystals, without zero-point energy, spin–orbit coupling, a Hubbard U or long-range dispersion forces."}, "values": {"volume_Å3_per_atom": 15.1, "density_g_per_cm3": 5.75, "formation_energy_eV_per_atom": -0.959, "band_gap_eV": 0.26, "least_direct_gap_eV": 0.38, "magnetic_order": "none"}, "structure": {"cell": {"a": 6.229}, "sites": [["Ag", "6c", 0.25, 0.5, 0], ["P", "2a", 0, 0, 0], ["O", "8e", 0.1462, 0.1462, 0.1462]], "relaxed_in": "RPBE", "starting_structure": "a measured one from the Crystallography Open Database", "before_relaxation": {"space_group": "P-43n", "cell": {"a": 6.026}, "sites": [["Ag", "6c", 0.25, 0.5, 0], ["P", "2a", 0, 0, 0], ["O", "8e", 0.1486, 0.1486, 0.1486]]}}, "measured": ["Measured at an unlisted temperature: a = 6.026 Å (Masse et al., Zeitschrift für Kristallographie 144, 76, 1976; COD 1007043). The relaxed volume is 10.4% larger. In the measured cell, the relaxed fractional coordinates put every atom within 0.03 Å of its measured place."], "notes_on_the_results": {"notes": ["Relaxed Ag₃PO₄: space group P-43n, 16 atoms in the primitive cell, 15.10 Å³ per atom, 5.75 g/cm³", "Neighbours: Ag has 4 O at 2.47 Å and 2 Ag at 3.11 Å [AgO₄, with angles of 94 and 150°]. P has 4 O at 1.58 Å. O has 1 P at 1.58 Å and 3 Ag at 2.47 Å.", "Formation energy: −0.959 eV per atom, from fcc Ag (space group Fm-3m), black P (space group Cmce; measured enthalpies usually start from red P or else from white P, which lies higher) and O₂ molecules.", "Magnetism: no moments. No lower state came from starting with parallel or opposed spins.", "Band gap (RPBE): 0.26 eV, indirect, from M to Γ. The least direct gap is 0.38 eV, at Γ."]}, "run_times": {"this_calculation": ["RPBE single point, 5 runs (16 atoms): from 6 s (54 k-points, light settings) to 16 s (256 k-points) on 4 vCPUs (Intel Xeon), summing to 58 s.", "RPBE relaxation (16 atoms, 5×5×5 k-mesh, 5 steps): 21 s on 4 vCPUs (Intel Xeon).", "RPBE single point with band energies, 3 runs (16 atoms, 5×5×5 k-mesh): from 10 s (bands at 6 k-points) to 19 s (bands at 36 k-points) on 4 vCPUs (Intel Xeon), summing to 40 s.", "Together these used 7.9 vCPU-minutes."]}}